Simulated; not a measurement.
{"formula": "C21H28Cl6O3", "space_group": "P1", "property": "Bader charges", "method": {"name": "r²SCAN+rVV10, with Bader's analysis of the density", "program": "our DFT code", "known_error": "In our tests on over 100 crystals, our DFT code's and VASP's mean charges of an element differed by 0.01 e in the median, and by about 0.3 e at most, in perchlorates, where our DFT code's match a calculation with all the electrons."}, "notes": ["Sites are numbered by element in the order of the structure's list, and are given only where an element's atoms differ by 0.05 e or more.", "A Bader charge is not an oxidation state: in a salt it's usually smaller, and in an alloy it also counts how the atoms share the space.", "Our own script averages the atoms' charges, and gives any maximum of the density on a bond between two like atoms of a non-metal or metalloid to those atoms.", "The remaining notes are on the crystal's structure and ground state.", "In a crystal of molecules, the gap in r²SCAN+rVV10 was typically 35 to 45% narrower than by G₀W₀ in our tests."], "values": {"mean_charges_e": {"C": 0.13, "H": 0.07, "O": -1.19, "Cl": -0.19}, "charges_of_unlike_sites_e": {"C1": 0.03, "C2": -0.01, "C3": -0.04, "C4": 0.36, "C5": 0.35, "C6": 0.04, "C7": 0.47, "C8": -0.05, "C9": -0.05, "C10": 0.05, "C11": 0.5, "C12": 0.02, "C13": 0.01, "C14": 0.44, "C15": 0.02, "C16": 0.02, "C17": -0.04, "C18": -0.03, "C19": 0.01, "C20": 0.56, "C21": 0.04, "H1": 0.18, "H2": 0.03, "H3": 0.21, "H4": -0.02, "H5": 0.01, "H6": 0.0, "H7": 0.01, "H8": -0.01, "H9": 0.61, "H10": 0.02, "H11": 0.06, "H12": -0.01, "H13": -0.01, "H14": 0.05, "H15": 0.01, "H16": 0.0, "H17": 0.02, "H18": 0.06, "H19": 0.04, "H20": 0.07, "H21": 0.0, "H22": 0.65, "H23": 0.0, "H24": 0.0, "H25": 0.0, "H26": -0.02, "H27": 0.02, "H28": 0.02, "O1": -1.16, "O2": -1.18, "O3": -1.23}, "mean_basin_volumes_Å3": {"C": 8.2, "H": 6.0, "O": 14.7, "Cl": 29.4}}, "structure": {"cell": {"a": 6.197, "b": 9.194, "c": 11, "alpha": 104.93, "beta": 94.43, "gamma": 107.86}, "sites": [["C", "1a", 0, 0, 0], ["C", "1a", 0.0016, 0.9628, 0.2088], ["C", "1a", 0.0363, 0.1347, 0.6973], ["C", "1a", 0.0351, 0.5388, 0.8381], ["C", "1a", 0.0608, 0.6385, 0.3743], ["C", "1a", 0.1145, 0.0865, 0.8103], ["C", "1a", 0.1242, 0.2873, 0.5456], ["C", "1a", 0.171, 0.2873, 0.1477], ["C", "1a", 0.1942, 0.2416, 0.6482], ["C", "1a", 0.2145, 0.1313, 0.0875], ["C", "1a", 0.2477, 0.0526, 0.1919], ["C", "1a", 0.3383, 0.2079, 0.8943], ["C", "1a", 0.4081, 0.1593, 0.01], ["C", "1a", 0.4976, 0.4731, 0.558], ["C", "1a", 0.6232, 0.9568, 0.6846], ["C", "1a", 0.7151, 0.9078, 0.7948], ["C", "1a", 0.7352, 0.1222, 0.5371], ["C", "1a", 0.8046, 0.0738, 0.6398], ["C", "1a", 0.8379, 0.956, 0.0929], ["C", "1a", 0.8911, 0.2277, 0.4889], ["C", "1a", 0.916, 0.0441, 0.8856], ["H", "1a", 0.0237, 0.4151, 0.797], ["H", "1a", 0.0454, 0.2731, 0.2119], ["H", "1a", 0.0622, 0.5471, 0.4201], ["H", "1a", 0.0543, 0.896, 0.9615], ["H", "1a", 0.1086, 0.335, 0.0766], ["H", "1a", 0.1497, 0.9742, 0.773], ["H", "1a", 0.3311, 0.3788, 0.2031], ["H", "1a", 0.321, 0.3264, 0.9253], ["H", "1a", 0.3141, 0.2355, 0.3481], ["H", "1a", 0.3379, 0.9683, 0.1592], ["H", "1a", 0.3739, 0.2898, 0.6914], ["H", "1a", 0.4455, 0.0478, 0.9767], ["H", "1a", 0.4775, 0.2205, 0.8385], ["H", "1a", 0.4977, 0.5449, 0.6541], ["H", "1a", 0.4915, 0.0097, 0.7118], ["H", "1a", 0.5668, 0.2501, 0.0686], ["H", "1a", 0.5338, 0.8508, 0.6032], ["H", "1a", 0.5802, 0.5505, 0.5027], ["H", "1a", 0.5898, 0.3904, 0.5639], ["H", "1a", 0.5552, 0.0755, 0.4927], ["H", "1a", 0.5758, 0.8643, 0.8456], ["H", "1a", 0.6671, 0.2291, 0.3562], ["H", "1a", 0.7058, 0.8385, 0.0524], ["H", "1a", 0.7503, 0.0434, 0.1194], ["H", "1a", 0.7762, 0.8078, 0.7577], ["H", "1a", 0.8618, 0.149, 0.9188], ["H", "1a", 0.9642, 0.0245, 0.2992], ["H", "1a", 0.9878, 0.8432, 0.2127], ["O", "1a", 0.2672, 0.3895, 0.4913], ["O", "1a", 0.3886, 0.1605, 0.3094], ["O", "1a", 0.8345, 0.279, 0.3905], ["Cl", "1a", 0.0104, 0.7996, 0.4835], ["Cl", "1a", 0.0838, 0.6352, 0.7174], ["Cl", "1a", 0.2669, 0.6302, 0.9681], ["Cl", "1a", 0.3327, 0.7069, 0.3276], ["Cl", "1a", 0.774, 0.5416, 0.8913], ["Cl", "1a", 0.836, 0.5478, 0.2406]], "relaxed_in": "r²SCAN+rVV10", "starting_structure": "a measured one from the Crystallography Open Database"}, "ground_state": {"method": "r²SCAN+rVV10", "program": "our DFT code", "energy_above_hull_meV_per_atom": 166, "magnetic_order": "none"}, "run_times": {"this_property": ["Our DFT code, r²SCAN+rVV10 single point with Bader charges (58 atoms, 72 k-points): 48 s on 16 vCPUs (AMD EPYC)."]}}